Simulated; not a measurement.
{"formula": "CrNiRh6", "space_group": "P4/mmm", "property": "magnetocrystalline anisotropy and orbital moments", "method": {"name": "r²SCAN with spin–orbit coupling, in the projected form, by second variation, summed by tetrahedra", "program": "dft", "known_error": "On 20 ferromagnetic metals in our tests, given their measured structures and orders, it had the measured easy direction for 16 and the anisotropy constant within a factor of two for 10, but another order can reverse its sign. r²SCAN has no unique form for spins that can tilt. On 60 random magnets with small cells, in the DFT code but with smearing, older PAW data and coarser k-meshes, the spin–orbit part in its multicollinear form, which we trust less, differed from the projected form's by a median of 21%, and had the other sign for 6. In the projected form, second variation came within 10% of self-consistent runs for 56 of the 58 of those that had both."}, "notes": ["In the calculated order, spins are opposed in all of the Cr–Ni pairs at 3.76 Å and in none of the Cr–Cr pairs at 5.32 Å. The real crystal's pattern can be another.", "The anisotropy is for 0 K, and includes the dipolar energy. We haven't tested the orbital moments against measurements.", "An element's sites are numbered as they come in the structure.", "The remaining notes are on the crystal's structure and ground state.", "r²SCAN puts the magnetic metals Cr, Fe and Co too low in energy beside many of their compounds, so one that has been made can seem unstable, most of all where that element is among its competing phases.", "r²SCAN can give a metal moments that are too large, or that the real one lacks, and can choose the wrong order."], "values": {"anisotropy_constant_MJ_per_m3": -0.34, "anisotropy_energy_meV_per_magnetic_atom": -0.11, "easy_plane_at_right_angles_to": "c", "direction_is_clear_of_the_k_point_error": true, "orbital_moments_μB": {"spins along c": {"Cr": 0.012, "Ni": 0.056, "Rh1": 0.039, "Rh2": 0.04, "Rh3": 0.037}, "spins along a": {"Cr": 0.013, "Ni": 0.057, "Rh1": 0.034, "Rh2": 0.033, "Rh3": 0.037}}}, "structure": {"cell": {"a": 3.762, "c": 7.529}, "sites": [["Cr", "1a", 0, 0, 0], ["Ni", "1b", 0, 0, 0.5], ["Rh", "1c", 0.5, 0.5, 0], ["Rh", "1d", 0.5, 0.5, 0.5], ["Rh", "4i", 0, 0.5, 0.2511]], "relaxed_in": "r²SCAN", "starting_structure": "a calculated one from the Alexandria database"}, "ground_state": {"method": "r²SCAN", "program": "dft", "energy_above_hull_meV_per_atom": 9, "magnetic_order": "ferrimagnetic"}, "notes_on_the_results": {"notes": ["Spin–orbit coupling is added to the collinear state by second variation. In r²SCAN the spin moments within atomic spheres are Cr −2.67, Ni 0.92, Rh1 0.29, Rh2 0.47, Rh3 0.41 μB. The magnetic atoms are taken to be those of Cr and Ni.", "The spins lie in the plane at right angles to c. Along c they cost 0.113 meV per magnetic atom more, so K = −0.341 MJ/m³, to within about 0.026 from the k-points and how they are summed.", "In meV per magnetic atom, the energy along a less that along c is made of −0.074 from spin–orbit coupling in second variation with smearing, −0.010 from removing the smearing and −0.029 from the dipolar fields between the atoms (without a sample's shape). Half the change in each element's spin–orbit energy is Cr −0.036, Ni +0.074, Rh −0.108. That splits what two elements cause together equally between them, and would add up to the first part if second order were exact.", "Orbital moments are means over a site's atoms, projected on orthogonalised (Löwdin) atomic orbitals, in second variation, and positive where parallel to the atom's spin.", "The dipolar part is summed over the spin density of the run without spin–orbit coupling. It leaves out each atom's field on itself, taking an atom to be all the points that lie nearest to it.", "In its projected form, r²SCAN sees the spin density only along the direction that is being tested, so a tilt of the spins away from that direction has no exchange field.", "The finest k-mesh has 11,664 points. The directions' energies are summed on it by tetrahedra, which have no smearing but converge more slowly with the k-mesh. The density, the spin and orbital moments and the elements' shares have a Gaussian smearing of 0.1 eV. The PAW data and the cutoff, of 528 eV, are the defaults of the DFT code."]}, "run_times": {"this_property": ["r²SCAN single point (8 atoms, 432 k-points, spin-polarised): 19 s on 4 vCPUs (Intel Xeon).", "NumPy and SciPy, dipolar sum over the spin density: 3 s on 4 vCPUs (Intel Xeon).", "r²SCAN single point with force-theorem magnetic anisotropy, continued from the converged state, 2 runs (8 atoms, 432 k-points, spin-polarised): 3.0 min (3,456-point k-mesh for the non-self-consistent bands) and 6.5 min (11,664-point k-mesh for the non-self-consistent bands) on 4 vCPUs (Intel Xeon).", "Together these used 40 vCPU-minutes."]}}